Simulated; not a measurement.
{"formula": "Ba6La2Ga4O15", "space_group": "Cc", "property": "electric field gradients and quadrupole couplings", "method": {"name": "r²SCAN", "program": "dft", "known_error": "In our tests on 74 crystals, 83 quadrupole couplings of various elements lay typically 10% from the measured ones, and within 25% four times in five, though small ones can be far off."}, "notes": ["The gradients are for atoms at rest. Vzz is the tensor's principal value of largest size. A coupling is the size of eQVzz/h, for the isotope's tabulated quadrupole moment Q (Stone, IAEA, INDC(NDS)-0833, 2021). A site's number counts its element's sites in the structure's order.", "The remaining notes are on the crystal's structure and ground state.", "The gap in r²SCAN is typically 20 to 30% too narrow, by our tests."], "caution": "Some of these results are doubtful; see the notes after them.", "structure": {"cell": {"a": 11.912, "b": 20.416, "c": 7.102, "beta": 90.57}, "sites": [["Ba", "4a", 0, 0.0019, 0], ["Ba", "4a", 0.0045, 0.1746, 0.3364], ["Ba", "4a", 0.2202, 0.2626, 0.6666], ["Ba", "4a", 0.2378, 0.4137, 0.3343], ["Ba", "4a", 0.2584, 0.0876, 0.8239], ["Ba", "4a", 0.5002, 0.167, 0.5177], ["La", "4a", -0.0011, 0.4796, 0.6614], ["La", "4a", 0.2827, 0.2403, 0.1644], ["Ga", "4a", 0.0047, 0.1782, 0.8307], ["Ga", "4a", 0.0016, 0.3348, 0.4731], ["Ga", "4a", 0.2307, 0.4125, 0.8388], ["Ga", "4a", 0.2693, 0.0878, 0.3242], ["O", "4a", 0.0008, 0.417, 0.3324], ["O", "4a", 0.0227, 0.0992, 0.7146], ["O", "4a", 0.1201, 0.295, 0.3265], ["O", "4a", 0.1218, 0.3811, 0.6607], ["O", "4a", 0.1257, 0.1964, 0.9893], ["O", "4a", 0.135, 0.4667, 0.9712], ["O", "4a", 0.1476, 0.0446, 0.232], ["O", "4a", 0.2372, 0.1642, 0.4455], ["O", "4a", 0.2703, 0.3417, 0.9871], ["O", "4a", 0.3498, 0.4548, 0.7353], ["O", "4a", 0.3631, 0.0336, 0.4645], ["O", "4a", 0.3713, 0.3103, 0.4505], ["O", "4a", 0.374, 0.1209, 0.1488], ["O", "4a", 0.3815, 0.2061, 0.8423], ["O", "4a", 0.4946, 0.2485, 0.1639]], "relaxed_in": "r²SCAN", "starting_structure": "a calculated one from the Materials Project"}, "values": {"sites": {"Ba1": {"Vzz_1e21_V_per_m2": -8.2, "asymmetry": 0.75, "isotope": "137Ba", "quadrupole_coupling_size_MHz": 46.8, "highest_NQR_line_MHz": 25.5}, "Ba2": {"Vzz_1e21_V_per_m2": -4.76, "asymmetry": 0.66, "isotope": "137Ba", "quadrupole_coupling_size_MHz": 27.1, "highest_NQR_line_MHz": 14.5}, "Ba3": {"Vzz_1e21_V_per_m2": -11.2, "asymmetry": 0.89, "isotope": "137Ba", "quadrupole_coupling_size_MHz": 63.9, "highest_NQR_line_MHz": 35.9}, "Ba4": {"Vzz_1e21_V_per_m2": -7.72, "asymmetry": 0.98, "isotope": "137Ba", "quadrupole_coupling_size_MHz": 44.0, "highest_NQR_line_MHz": 25.3}, "Ba5": {"Vzz_1e21_V_per_m2": 10.1, "asymmetry": 0.93, "isotope": "137Ba", "quadrupole_coupling_size_MHz": 57.6, "highest_NQR_line_MHz": 32.7}, "Ba6": {"Vzz_1e21_V_per_m2": -12.9, "asymmetry": 0.19, "isotope": "137Ba", "quadrupole_coupling_size_MHz": 73.5, "highest_NQR_line_MHz": 37.0}, "La1": {"Vzz_1e21_V_per_m2": -11.4, "asymmetry": 0.29, "isotope": "139La", "quadrupole_coupling_size_MHz": 56.8, "highest_NQR_line_MHz": 12.1}, "La2": {"Vzz_1e21_V_per_m2": -7.31, "asymmetry": 0.3, "isotope": "139La", "quadrupole_coupling_size_MHz": 36.4, "highest_NQR_line_MHz": 7.73}, "Ga1": {"Vzz_1e21_V_per_m2": 6.68, "asymmetry": 0.63, "Vzz_axis": "at 70° to its shortest bond (to O)", "isotope": "69Ga", "quadrupole_coupling_size_MHz": 27.6, "highest_NQR_line_MHz": 14.7}, "Ga2": {"Vzz_1e21_V_per_m2": 4.86, "asymmetry": 0.68, "Vzz_axis": "at 67° to its shortest bond (to O)", "isotope": "69Ga", "quadrupole_coupling_size_MHz": 20.1, "highest_NQR_line_MHz": 10.8}, "Ga3": {"Vzz_1e21_V_per_m2": 6.7, "asymmetry": 0.6, "Vzz_axis": "at 84° to its shortest bond (to O)", "isotope": "69Ga", "quadrupole_coupling_size_MHz": 27.7, "highest_NQR_line_MHz": 14.7}, "Ga4": {"Vzz_1e21_V_per_m2": 7.3, "asymmetry": 0.57, "Vzz_axis": "at 89° to its shortest bond (to O)", "isotope": "69Ga", "quadrupole_coupling_size_MHz": 30.2, "highest_NQR_line_MHz": 15.9}, "O1": {"Vzz_1e21_V_per_m2": 3.77, "asymmetry": 0.18, "isotope": "17O", "quadrupole_coupling_size_MHz": 2.33, "highest_NQR_line_MHz": 0.696}, "O2": {"Vzz_1e21_V_per_m2": 5.23, "asymmetry": 0.15, "isotope": "17O", "quadrupole_coupling_size_MHz": 3.24, "highest_NQR_line_MHz": 0.968}, "O3": {"Vzz_1e21_V_per_m2": 5.06, "asymmetry": 0.18, "isotope": "17O", "quadrupole_coupling_size_MHz": 3.13, "highest_NQR_line_MHz": 0.934}, "O4": {"Vzz_1e21_V_per_m2": 8.27, "asymmetry": 0.17, "isotope": "17O", "quadrupole_coupling_size_MHz": 5.12, "highest_NQR_line_MHz": 1.53}, "O5": {"Vzz_1e21_V_per_m2": 4.54, "asymmetry": 0.17, "isotope": "17O", "quadrupole_coupling_size_MHz": 2.81, "highest_NQR_line_MHz": 0.839}, "O6": {"Vzz_1e21_V_per_m2": 4.1, "asymmetry": 0.11, "isotope": "17O", "quadrupole_coupling_size_MHz": 2.54, "highest_NQR_line_MHz": 0.759}, "O7": {"Vzz_1e21_V_per_m2": 5.11, "asymmetry": 0.08, "isotope": "17O", "quadrupole_coupling_size_MHz": 3.16, "highest_NQR_line_MHz": 0.947}, "O8": {"Vzz_1e21_V_per_m2": 3.98, "asymmetry": 0.26, "isotope": "17O", "quadrupole_coupling_size_MHz": 2.46, "highest_NQR_line_MHz": 0.729}, "O9": {"Vzz_1e21_V_per_m2": 5.05, "asymmetry": 0.19, "isotope": "17O", "quadrupole_coupling_size_MHz": 3.12, "highest_NQR_line_MHz": 0.93}, "O10": {"Vzz_1e21_V_per_m2": 5.52, "asymmetry": 0.17, "isotope": "17O", "quadrupole_coupling_size_MHz": 3.42, "highest_NQR_line_MHz": 1.02}, "O11": {"Vzz_1e21_V_per_m2": 3.86, "asymmetry": 0.12, "isotope": "17O", "quadrupole_coupling_size_MHz": 2.39, "highest_NQR_line_MHz": 0.714}, "O12": {"Vzz_1e21_V_per_m2": 3.97, "asymmetry": 0.17, "isotope": "17O", "quadrupole_coupling_size_MHz": 2.46, "highest_NQR_line_MHz": 0.734}, "O13": {"Vzz_1e21_V_per_m2": 7.16, "asymmetry": 0.06, "isotope": "17O", "quadrupole_coupling_size_MHz": 4.43, "highest_NQR_line_MHz": 1.33}, "O14": {"Vzz_1e21_V_per_m2": 3.3, "asymmetry": 0.3, "isotope": "17O", "quadrupole_coupling_size_MHz": 2.05, "highest_NQR_line_MHz": 0.603}, "O15": {"Vzz_1e21_V_per_m2": 7.71, "asymmetry": 0.17, "isotope": "17O", "quadrupole_coupling_size_MHz": 4.78, "highest_NQR_line_MHz": 1.42}}}, "ground_state": {"method": "r²SCAN", "program": "dft", "energy_above_hull_meV_per_atom": 0, "magnetic_order": "none"}, "notes_on_the_results": {"notes": ["By Löwdin's projections, Ga1's p orbital along the axis of Vzz holds 0.46 electrons, and the two across it 0.48 each on average; Ga3's p orbital along the axis of Vzz holds 0.46 electrons, and the two across it 0.48 each on average; Ga4's p orbital along the axis of Vzz holds 0.46 electrons, and the two across it 0.48 each on average. These counts move charge from anions to cations, so they compare only between sites with like neighbours, and to about 0.03 electron. In our tests an imbalance of under 0.2 electron followed the gradient poorly.", "Where the asymmetry is near 1, Vzz's sign and axis say little."]}, "run_times": {"this_property": ["r²SCAN single point with electric field gradients (54 atoms, 48 k-points): 51 s on 16 vCPUs (Intel Xeon).", "r²SCAN single point (54 atoms, 48 k-points): 2.0 min on 16 vCPUs (AMD EPYC).", "Together these used 46 vCPU-minutes."]}}